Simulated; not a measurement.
{"formula": "Zr2Ti4Ga3N3", "space_group": "C2/c", "property": "relaxed structure and formation energy", "method": {"name": "r²SCAN", "program": "dft", "known_error": "On compounds other than oxides and halides in our tests, it missed measured formation enthalpies by 0.06 eV per atom and volumes by 1.6% on average. Its competing phases and elements may have used any of our builds. Put on one zero, their energies agreed within 0.13 meV per atom in nine of ten, but about one magnetic run in fifty ended in another state."}, "notes": ["A learned potential took the relaxation's first steps, and DFT finished it. No distortion of lower symmetry was looked for, except any that an order of spins or orbitals brings, so the crystal may be unstable against one.", "The hull is built from a list of measured and predicted phases of these elements, in the same method. Most of those were relaxed by a learned potential and then loosely by DFT, which in a few left the potential's cell as it was.", "In our tests the cohesive energies of 22 transition metals missed by 0.4 eV per atom on average, and a compound carries its elements' errors in proportion.", "The states at the Fermi level are averaged over about 0.1 eV.", "A label such as Ti1 counts that element's sites, in the structure's order.", "Our list of phases has no other structure of this formula, so none was compared."], "structure": {"cell": {"a": 9.222, "b": 5.323, "c": 13.695, "beta": 103.02}, "sites": [["Zr", "8f", 0.0448, 0.0818, 0.8911], ["Ti", "8f", 0.11, 0.4107, 0.0804], ["Ti", "8f", 0.2262, 0.4192, 0.4197], ["Ga", "4e", 0, 0.4726, 0.25], ["Ga", "8f", 0.2222, 0.1376, 0.2512], ["N", "4c", 0.25, 0.25, 0], ["N", "8f", 0.0841, 0.2515, 0.4999]], "relaxed_in": "r²SCAN", "before_relaxation": {"source": "a calculated one from the Open Quantum Materials Database", "space_group": "C2/c", "cell": {"a": 9.263, "b": 5.345, "c": 13.729, "beta": 103.06}, "sites": [["Zr", "8f", 0.0453, 0.0818, 0.8919], ["Ti", "8f", 0.1101, 0.4113, 0.0807], ["Ti", "8f", 0.2257, 0.4191, 0.4194], ["Ga", "4e", 0, 0.4721, 0.25], ["Ga", "8f", 0.2225, 0.1381, 0.2511], ["N", "4c", 0.25, 0.25, 0], ["N", "8f", 0.0838, 0.2512, 0.5]]}}, "values": {"formation_energy_eV_per_atom": -1.328, "energy_above_hull_meV_per_atom": 15, "cohesive_energy_eV_per_atom": 5.74, "band_gap_eV": 0.0, "states_at_fermi_level_per_eV_per_atom": 0.37, "unenhanced_sommerfeld_coefficient_mJ_per_K2_per_mol_of_atoms": 0.86, "density_g_per_cm3": 6.34, "volume_Å3_per_atom": 13.65, "magnetic_order": "none", "dimensions_of_bonding": 3, "is_polar": false, "nearest_neighbours_Å": {"Ti–N": 2.06, "Zr–N": 2.29, "Ga–Ga": 2.71}, "neighbours": {"Zr": "3 N (2 at 2.29 and 1 at 2.31 Å), 3 Ga (1 at 3.01, 1 at 3.02 and 1 at 3.03 Å), 8 Ti at 3.05 to 3.13 Å and 2 Zr at 3.38 and 3.77 Å [3 more Ga at 3.49 to 3.54 Å]", "Ti1 and Ti2": "3 N at 2.06 to 2.09 Å, 3 Ga at 2.75 to 2.77 Å, 5 Ti at 2.80 to 3.10 Å and 4 Zr at 3.05 to 3.13 Å", "Ga1 and Ga2": "4 Ga at 2.71 Å, 4 Ti at 2.75 to 2.77 Å and 2 Zr at 3.01 to 3.03 Å", "N1 and N2": "4 Ti at 2.06 to 2.09 Å and 2 Zr at 2.29 to 2.31 Å [NTi₄Zr₂ octahedron, angles 84 to 97°]"}, "lowest_mixture_of_other_formulas": [{"formula": "GaTi4N3", "space_group": "P6_3/mmc", "share_of_atoms": 0.667, "formation_energy_eV_per_atom": -1.653, "structure_is_by_analogy": true}, {"formula": "ZrGa", "space_group": "I4_1/amd", "share_of_atoms": 0.333, "formation_energy_eV_per_atom": -0.724, "structure_is_from": "the Materials Project"}], "energy_above_that_mixture_meV_per_atom": 15}, "notes_on_the_results": {"notes": ["Through its 3 N, Zr shares edges with 1 Zr and 2 Ti, and corners with 1 Zr (Zr–N–Zr 180°) and 8 Ti. Through its 3 N, each Ti shares edges with 1 Zr and 2 Ti, and corners with 4 Zr and 5 Ti (Ti–N–Ti 94 to 180°). That count leaves out Ga.", "The formation energy is relative to ω-Zr (lower in r²SCAN than its usual form), ω-Ti (lower in r²SCAN than its usual form), α-Ga and N₂ molecules.", "No lower state came from starting with parallel or opposed spins."]}, "run_times": {"relaxation_and_ground_state": ["The learned potential PET-MAD, first guess at the structure, which DFT may not use (24 atoms): 9 s on 4 vCPUs (Intel Xeon).", "r²SCAN single point, 13 runs: from 6 s (24 atoms, 120 k-points, light settings) to 94 s (48 atoms, 60 k-points, spin-polarised, light settings) on 16 vCPUs, summing to 6.0 min.", "r²SCAN relaxation (24 atoms, 120 k-points, 5 steps): 34 s on 16 vCPUs (Intel Xeon).", "r²SCAN single point with band energies (24 atoms, 160 k-points, bands at 215 k-points): 27 s on 16 vCPUs (AMD EPYC).", "Together these used 1.9 vCPU-hours."]}}